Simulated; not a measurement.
{"formula": "C40H24F4N2O8Ru2", "space_group": "P-1", "property": "Mössbauer parameters", "of": {"nucleus": "99Ru"}, "method": {"name": "r²SCAN+rVV10", "program": "dft", "known_error": "In our tests its isomer shifts missed 11 measured ones by 0.06 mm/s on average, of a range of 1.9."}, "notes": ["The parameters are for atoms at rest. Velocities are for the γ ray of 89.4 keV. The coupling is eQVzz, for the excited level's tabulated quadrupole moment Q of +231 mb (Stone, IAEA, INDC(NDS)-0833, 2021).", "The hyperfine field rests on the calculated magnetic order, leaves out its orbital and dipolar parts, which can be as large, and isn't given as a value. In our tests on two oxides, with parallel spins, it was 0.9 and 2.9 times the measured one.", "The isomer shift is against Ru metal, from the density at the nucleus by a straight line that is fitted to the measured shifts of 11 sites. Four of those are complex ions, which we calculated in salts of our own choice. We haven't compared this nucleus's calculated couplings with measured ones.", "The gradients are those of the magnetic state, whose order, uneven filling of the orbitals or slight distortion can give a site a gradient or an asymmetry that the structure's symmetry forbids.", "The gradient at Ru depends on how its open d shell is filled, which spin–orbit coupling, left out here, can change. In our tests on four salts of Fe with nearly degenerate d orbitals, the splittings were mostly 1.6 to 3 times too large.", "The remaining notes are on the crystal's structure and ground state.", "Without a U, r²SCAN+rVV10 can turn an insulating salt or complex with moments into a metal.", "r²SCAN+rVV10 can give a metal moments that are too large, or that the real one lacks, and can choose the wrong order."], "caution": "The crystal's structure or ground state is in some doubt; see the notes after the results.", "values": {"sites": {"Ru": {"isomer_shift_mm_per_s": -0.49, "quadrupole_coupling_mm_per_s": 0.31, "Vzz_1e21_V_per_m2": 3.97, "asymmetry": 0.27, "Vzz_axis": "at 88° to its shortest bond (to O)", "contact_hyperfine_field_T": null}}}, "structure": {"cell": {"a": 9.792, "b": 10.878, "c": 11.201, "alpha": 66.09, "beta": 66.02, "gamma": 65.06}, "sites": [["N", "2i", 0.1503, 0.4681, 0.0149], ["H", "2i", 0.0134, 0.8497, 0.1312], ["H", "2i", 0.1032, 0.4509, 0.5723], ["H", "2i", 0.1468, 0.9167, 0.8153], ["H", "2i", 0.1374, 0.4818, 0.2468], ["H", "2i", 0.253, 0.0704, 0.6677], ["H", "2i", 0.2632, 0.2247, 0.4299], ["H", "2i", 0.2726, 0.1516, 0.1397], ["H", "2i", 0.295, 0.7458, 0.6155], ["H", "2i", 0.3649, 0.3812, 0.6046], ["H", "2i", 0.3024, 0.906, 0.3781], ["H", "2i", 0.3853, 0.3831, 0.8151], ["H", "2i", 0.4327, 0.9218, 0.0827], ["Ru", "2i", 0.3882, 0.482, 0.0097], ["C", "2i", -0.0203, 0.0428, 0.1653], ["C", "2i", 0.0159, 0.5087, 0.1111], ["C", "2i", 0.0233, 0.512, 0.2335], ["C", "2i", 0.0564, 0.1228, 0.1682], ["C", "2i", 0.1108, 0.451, 0.6662], ["C", "2i", 0.0689, 0.9158, 0.1341], ["C", "2i", 0.1358, 0.4567, 0.9049], ["C", "2i", 0.2596, 0.4119, 0.6841], ["C", "2i", 0.2182, 0.0841, 0.1378], ["C", "2i", 0.2324, 0.8723, 0.1043], ["C", "2i", 0.2717, 0.4133, 0.8009], ["C", "2i", 0.306, 0.9571, 0.1058], ["C", "2i", 0.3513, 0.1104, 0.6043], ["C", "2i", 0.3278, 0.7378, 0.0693], ["C", "2i", 0.3572, 0.1966, 0.4727], ["C", "2i", 0.3926, 0.7875, 0.5531], ["C", "2i", 0.3961, 0.8757, 0.4219], ["C", "2i", 0.4754, 0.075, 0.6539], ["C", "2i", 0.4848, 0.2483, 0.3934], ["C", "2i", 0.4893, 0.3399, 0.2531], ["O", "2i", 0.2578, 0.6652, 0.065], ["O", "2i", 0.3809, 0.3604, 0.2058], ["O", "2i", 0.3998, 0.6061, 0.8134], ["O", "2i", 0.476, 0.7009, 0.0452], ["F", "2i", 0.0315, 0.7567, 0.7968], ["F", "2i", 0.4702, -0.0112, 0.7811]], "relaxed_in": "r²SCAN+rVV10", "starting_structure": "a measured one from the Crystallography Open Database"}, "ground_state": {"method": "r²SCAN+rVV10", "program": "dft", "energy_above_hull_meV_per_atom": 269, "magnetic_order": "ferromagnetic", "kind_of_order_is_decided_in_this_method": false}, "notes_on_the_results": {"notes": ["At Ru the calculation gives a contact hyperfine field of −22.0 T, counted as positive along the crystal's net spin moment.", "By Löwdin's projections, Ru's d orbitals hold 6.63 electrons, and dxy + dx²−y² − (dxz + dyz)/2 − dz² is −0.23, with z along the axis of Vzz. These counts move charge from anions to cations, so they compare only between sites with like neighbours, and to about 0.03 electron. A positive imbalance makes Vzz more positive, but uneven p orbitals, which aren't counted, often outweigh it.", "The remaining notes are on the crystal's structure and ground state.", "The crystal's relaxation moved far from the starting structure.", "Its volume ends 5% smaller than in the measured structure from which it began. The calculation leaves out thermal and zero-point expansion.", "The magnetic order is undecided, since the lowest states are too close to rank with confidence.", "The ground state's Fermi level lies less than 0.1 eV above a gap of about 0.6 eV, with 1 electron between them for every 80 atoms, and about 1.0 eV below a gap of about 0.4 eV, with 4 holes between them for every 80 atoms.", "The ground state leaves out spin–orbit coupling, which is strong on Ru, and can change or remove the moments, and with them the order and any gap."]}, "run_times": {"this_property": ["r²SCAN+rVV10 single point with electric field gradients, 2 runs (80 atoms, spin-polarised): 4.2 min (72 k-points) and 9.8 min (150 k-points) on 16 vCPUs (AMD EPYC).", "r²SCAN+rVV10 single point (80 atoms, 144 k-points, spin-polarised): 13 min on 16 vCPUs (AMD EPYC).", "Together these used 7.1 vCPU-hours."]}}